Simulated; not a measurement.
{"formula": "Nb2IrS6", "space_group": "C2/m", "property": "relaxed structure and formation energy", "method": {"name": "r²SCAN+rVV10", "program": "dft", "known_error": "On layered crystals in our tests, it missed measured formation enthalpies by 0.08 eV per atom and volumes by 1.9% on average. Its competing phases and elements may have used any of our builds. Put on one zero, their energies agreed within 0.13 meV per atom in nine of ten, but about one magnetic run in fifty ended in another state."}, "notes": ["A learned potential took the relaxation's first steps, and DFT finished it. No distortion of lower symmetry was looked for, except any that an order of spins or orbitals brings, so the crystal may be unstable against one.", "The values with spin–orbit coupling rest on a further run, with no atom moved. All the others leave it out.", "The hull is built from a list of measured and predicted phases of these elements, in the same method. Most of those were relaxed by a learned potential and then loosely by DFT, which in a few left the potential's cell as it was.", "In our tests the cohesive energies of 22 transition metals missed by 0.4 eV per atom on average, and a compound carries its elements' errors in proportion.", "The states at the Fermi level are averaged over about 0.1 eV.", "A label such as S1 counts that element's sites, in the structure's order.", "The formation energy is relative to fcc Ir, bcc Nb and orthorhombic S₈.", "Our list of phases has no other structure of this formula, so none was compared."], "structure": {"cell": {"a": 12.019, "b": 3.21, "c": 9.982, "beta": 116.42}, "sites": [["Ir", "2a", 0, 0, 0], ["Nb", "4i", 0.3171, 0, 0.7088], ["S", "4i", 0.0085, 0, 0.2363], ["S", "4i", 0.215, 0, 0.1232], ["S", "4i", 0.3396, 0, 0.4599]], "relaxed_in": "r²SCAN+rVV10", "before_relaxation": {"source": "a calculated one from the Alexandria database", "space_group": "C2/m", "cell": {"a": 13.451, "b": 3.219, "c": 10.525, "beta": 121.01}, "sites": [["Ir", "2a", 0, 0, 0], ["Nb", "4i", 0.3232, 0, 0.7092], ["S", "4i", 0.0155, 0, 0.2312], ["S", "4i", 0.2025, 0, 0.1291], ["S", "4i", 0.3288, 0, 0.4639]]}}, "values": {"formation_energy_eV_per_atom": -0.922, "energy_above_hull_meV_per_atom": 90, "cohesive_energy_eV_per_atom": 5.32, "band_gap_eV": 0.0, "states_at_fermi_level_per_eV_per_atom": 0.25, "unenhanced_sommerfeld_coefficient_mJ_per_K2_per_mol_of_atoms": 0.58, "density_g_per_cm3": 5.49, "volume_Å3_per_atom": 19.16, "magnetic_order": "none", "formation_energy_with_spin_orbit_eV_per_atom": -0.922, "band_gap_with_spin_orbit_eV": 0.0, "states_at_fermi_level_with_spin_orbit_per_eV_per_atom": 0.27, "dimensions_of_bonding": 2, "is_polar": false, "nearest_neighbours_Å": {"Ir–S": 2.32, "Nb–S": 2.47}, "neighbours": {"Ir": "4 S at 2.32 Å and 4 Nb at 3.19 Å [IrS₄ square, angles 86 to 94°]", "Nb": "7 S at 2.47 to 2.62 Å and 2 Ir at 3.19 Å", "S1": "1 Ir at 2.32 Å and 2 Nb at 2.50 Å", "S2": "1 Ir at 2.32 Å and 2 Nb at 2.47 Å", "S3": "3 Nb (2 at 2.48 and 1 at 2.62 Å)"}, "shortest_distances_of_other_pairs_Å": {"Ir–Ir": 3.21, "Nb–Nb": 3.21}, "lowest_mixture_of_other_formulas": [{"formula": "NbIrS4", "space_group": "Pmn2_1", "share_of_atoms": 0.667, "formation_energy_eV_per_atom": -0.906, "structure_is_by_analogy": true}, {"formula": "NbS2", "space_group": "P6_3/mmc", "share_of_atoms": 0.333, "formation_energy_eV_per_atom": -1.225, "structure_is_from": "the Materials Project"}], "energy_above_that_mixture_meV_per_atom": 90}, "notes_on_the_results": {"notes": ["Through its 4 S, Ir shares edges with 4 Nb. Through its 7 S, Nb shares faces with 2 Nb, and edges with 2 Ir and 2 Nb.", "The strongest bonds, judged by their lengths, form layers, and the shortest contact between those is S–S at 3.34 Å.", "No lower state came from starting with parallel or opposed spins."]}, "run_times": {"relaxation_and_ground_state": ["The learned potential PET-MAD, first guess at the structure, which DFT may not use (9 atoms): 13 s on 4 vCPUs (AMD EPYC).", "r²SCAN+rVV10 single point, 3 runs (9 atoms): from 6 s (225 k-points, light settings) to 12 s (54 k-points, spin-polarised) on 4 vCPUs (AMD EPYC), summing to 26 s.", "r²SCAN+rVV10 single point, 8 runs (light settings): from 6 s (9 atoms, 270 k-points) to 20 s (18 atoms, 120 k-points, spin-polarised) on 16 vCPUs (AMD EPYC), summing to 84 s.", "r²SCAN+rVV10 relaxation, 4 runs (9 atoms): from 9 s (225 k-points, 2 steps) to 25 s (225 k-points, spin-polarised, 9 steps) on 16 vCPUs (AMD EPYC), summing to 70 s.", "r²SCAN+rVV10 single point with band energies (9 atoms, 288 k-points, bands at 346 k-points): 10 s on 16 vCPUs (AMD EPYC).", "r²SCAN+rVV10 single point with density of states (9 atoms, 108 k-points, 864-point k-mesh for the density of states): 12 s on 16 vCPUs (AMD EPYC).", "r²SCAN+rVV10+SOC single point with density of states (9 atoms, 108 k-points, 864-point k-mesh for the density of states): 24 s on 16 vCPUs (AMD EPYC).", "Together these used 56 vCPU-minutes."]}}